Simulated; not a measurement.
{"formula": "Sr8Ca", "space_group": "I4/mmm", "property": "orbital make-up of the electronic states", "method": {"name": "r²SCAN, with Löwdin's projections of the states", "program": "our DFT code", "known_error": "In our tests on 61 crystals, our DFT code and VASP agreed within 0.05 eV on a centre and 1 point on a share nine times in ten, but another choice of orbitals often changes a share by 10 to 60% of itself, and typically moves a centre by 0.1 eV, or by 0.3 for an early metal's d and 0.7 for a metal's p."}, "notes": ["Our DFT code projects the states on free atoms' orbitals, made orthogonal by Löwdin's method, and our own script averages over energy, so counts and shares are approximate."], "caution": "Some of these results are doubtful; see the notes after them.", "values": {"shares_at_the_fermi_level_percent": null}, "structure": {"cell": {"a": 12.89, "c": 6.002}, "sites": [["Sr", "8h", 0.3361, 0.3361, 0], ["Sr", "8i", 0.3306, 0, 0], ["Ca", "2a", 0, 0, 0]], "relaxed_in": "r²SCAN", "starting_structure": "a calculated one from the Alexandria database"}, "ground_state": {"method": "r²SCAN", "program": "our DFT code", "energy_above_hull_meV_per_atom": 10, "magnetic_order": "ferromagnetic"}, "notes_on_the_results": {"notes": ["This analysis names no shell of its elements.", "A run for this analysis departs from the ground state's: a moment differs by 0.27 μB. So one of the two isn't converged, or they are in different states. For that reason its figures, which follow, don't count as the crystal's values. States at the Fermi level, per eV and per atom of each element: Sr 4d 0.584 and Ca 3d 0.365. So the states there are 71% Sr 4d, 6% Ca 3d and 24% in other orbitals. The d shells of Sr and Ca are wide enough to take in part of their neighbours' states, so their shares can be too high. All the states, of both spins, per eV and atom: 0.736 at the Fermi level. Below it they average 0.710 over 0.3 eV and 0.828 over 1.5 eV, and above it 1.268 and 1.825. Within 1.5 eV of the Fermi level, and averaged over about 0.1 eV, that density is highest (2.27) at +0.40 eV. It is lowest (0.63) at the lower end of that range.", "The remaining notes are on the crystal's structure and ground state.", "The crystal's relaxation moved far from the starting structure.", "DFT often gives a metal weak moments that the real one lacks, so this one's may not be real."]}, "run_times": {"this_property": ["Our DFT code, r²SCAN single point with density of states, 2 runs (9 atoms, 12×12×12 k-mesh for the density of states, spin-polarised): 2.9 min (7×7×7 k-mesh) and 5.5 min (10×10×10 k-mesh) on 16 vCPUs (AMD EPYC)."]}}